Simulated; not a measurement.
{"property": "XPS core-level shifts at a defect", "host": "α-Al₂O₃", "formula": "Al2O3", "space_group": "R-3c", "defect": "Ir on a site of Al", "symbol": "Ir_Al(0)", "charge": 0, "series": ["Core-level shifts of the host's atoms around a guest on a site of Al in α-Al₂O₃"], "method": "Every value is calculated by DFT, and not measured, in the plane-wave PAW program VASP 6.6.1. The cell has 190 sites, on a lattice from r²SCAN in our DFT code, with one mean-value k-point, a cutoff of 410 eV and the PAW files Al_GW, Ir and O. The start is the lowest state of this charge in an earlier search of many sites, shapes and spins, in r²SCAN and HSE06. Its relaxation is in the meta-GGA r²SCAN, as a closed shell. That state's bonds, charges and core levels are used to choose at most three atoms, within 5.5 Å of the defect. On that structure, r²SCAN, the screened hybrid HSE06 and the GGA PBEsol give each one's binding energy as the difference of two total energies (ΔSCF), without and with a whole core hole. Its electron leaves the cell, the valence electrons relax, and the atoms and the other core electrons are held. The hole has no spin, and there is no spin–orbit coupling. Such an energy holds a constant of the PAW file, so only its shift is given, from a reference in the same supercell. Our own code aligns each cell with the perfect one by its far atoms' core levels, and takes out the potential of a charged defect's images, as Kumagai and Oba's point charges (Phys. Rev. B 89, 195205) in the crystal's calculated static permittivity. Bader charges are from critic2, with the smooth valence density summed in the whole density's basins, so they can differ from all-electron ones. The warm-ups start from neutral atoms' density, which in a charged cell draws a harmless warning from VASP's mixer (BRMIX).", "definitions": "A positive shift is to a higher binding energy. It's that between two peaks of one sample, with one Fermi level, in the limit of few defects. A defect that moves the Fermi level also moves all the peaks together, which isn't counted. A charged defect's own potential is counted, with no screening by free carriers or by a nearby defect of the other sign. The initial-state part is from the Kohn–Sham core level in the ground state, and the screening part is the rest, which is negative where the electrons screen the hole better than at the reference. The final state is the one that an SCF with a closed shell reached, and there are no satellites, widths or intensities. Few atoms lie beside a dilute defect, so a shift doesn't show that its peak could be seen. A small v is a vacancy.", "lab_check": "This method missed its lab check, whose mark was a mean miss of 25%. On 36 shifts of a host's atom with one or two known bonds changed, r²SCAN's mean miss was 0.63 eV, or 56% of the measured shifts' mean size (59% in HSE06 and 52% in PBEsol). Of the 34 that were measured at 0.3 eV or more, it gave 33 the right sign and 1 almost no shift, but it gave the smaller shift of Si–H in silicon the wrong sign. All are lines of O, C, Si, Ge or As, so no metal's line was checked, and none was measured at a lone defect in a bulk crystal. They are of the same bond at a surface, at an interface or in a film, where its strain, screening and charge differ. Our shift was too large in 13 of the 14 where our defect was charged (mostly O–H), and too small in 15 of the 22 where it was neutral. On 6 shifts between two forms of a guest, mostly in heavily doped or implanted samples, r²SCAN's mean miss was 2.55 eV (89%), with every sign right. Most of that miss is from two shifts in SiO₂ between forms of opposite charge, which it made about 2.5 times too large.", "known_error": "In our tests in r²SCAN, a cell about twice as large moved 35 shifts at 16 charged defects by a mean 0.02 eV (1.5% of their mean size) and at most 0.08, and 12 shifts at 6 neutral ones by a mean 0.04 eV (6%) and at most 0.15, at a deep defect in silicon. A cutoff of 600 eV with harder PAW files for the light elements moved 20 shifts by a mean 0.01 eV (0.7%). Like atoms' core levels in the perfect cells differ by up to 0.04 eV, and mostly by under 0.01, so a shift of under 0.1 eV means little. Searching 47 defects again, with three times the random moves, found a state that was over 0.1 eV lower at 5 of their 154 stable charges (3%), all in oxides.", "notes": ["Ir's own line isn't given, as this defect is the reference for Ir's other forms in this crystal.", "In our tests on a few gas molecules, the frozen core of this PAW file for Al put two Al 2p shifts a mean 0.15 eV (12%) off all-electron ΔSCF's in PySCF."], "lines": [{"line": "O 1s", "atom": "O7", "which": "the O whose bonds the defect changes most, or one of several such, which is on or near a site of its own, 2.0 Å from the nearest part of the defect", "neighbours_in_r²SCAN": "3 Al at 1.84 to 2.02 Å and 1 Ir at 2.04 Å", "Bader_charge_in_r²SCAN_e": -1.48, "against": "the line of O in the perfect crystal", "shift_eV": {"r²SCAN": 0.18, "HSE06": 0.24, "PBEsol": 0.22}, "agreement_between_methods": "The three methods agree on the sign. They span 0.06 eV, or 28% of their mean size.", "parts_in_r²SCAN_eV": {"initial_state": 0.61, "screening": -0.43}, "alignment_and_images_included_in_r²SCAN_eV": 0.03, "reference_sites_in_r²SCAN": [{"neighbours": "4 Al at 1.86 to 1.97 Å", "Bader_charge_e": -1.67}]}, {"line": "Al 2p", "atom": "Al8", "which": "of the Al at and around the defect, the one with the largest initial-state shift, which is on or near a site of its own, 2.6 Å from the nearest part of the defect", "neighbours_in_r²SCAN": "6 O at 1.84 to 2.02 Å", "Bader_charge_in_r²SCAN_e": 2.51, "against": "the line of Al in the perfect crystal", "shift_eV": {"r²SCAN": 0.26, "HSE06": 0.28, "PBEsol": 0.23}, "agreement_between_methods": "The three methods agree on the sign. They span 0.05 eV, or 19% of their mean size.", "parts_in_r²SCAN_eV": {"initial_state": 0.31, "screening": -0.05}, "alignment_and_images_included_in_r²SCAN_eV": 0.03, "reference_sites_in_r²SCAN": [{"neighbours": "6 O at 1.86 to 1.97 Å", "Bader_charge_e": 2.51}]}], "structure_in_r²SCAN": {"shape": "One Ir lies on a 6-fold site of Al, with 6 O at 2.04 Å and 1 Al at 2.63 Å.", "largest_force_eV_per_Å": 0.02, "nearest_and_most_shifted_atoms": {"columns": "atom, x, y and z (Å from the defect's middle), Bader charge (e), and initial-state shift (eV; Al 2p and O 1s) from its own site in the perfect crystal, or for one of the defect's own atoms from its reference", "rows": ["Ir1 0.000 0.000 0.000 +1.28 –", "O2 -0.792 1.608 0.966 -1.48 +0.25", "O3 1.789 -0.118 0.965 -1.48 +0.25", "O4 -0.996 -1.490 0.966 -1.48 +0.25", "O5 -1.547 -0.029 -1.331 -1.48 +0.61", "O6 0.748 1.355 -1.331 -1.48 +0.61", "O7 0.800 -1.325 -1.331 -1.48 +0.61", "Al8 0.000 0.000 -2.634 +2.51 +0.31", "Al9 -0.007 2.781 -0.391 +2.51 +0.04", "Al10 -2.405 -1.397 -0.391 +2.51 +0.04", "Al11 2.413 -1.385 -0.392 +2.51 +0.04", "O12 1.457 2.750 0.916 -1.67 +0.01", "O13 -3.110 -0.113 0.915 -1.67 +0.01", "O14 1.654 -2.637 0.915 -1.67 +0.01", "Al15 2.397 1.397 1.776 +2.51 -0.11", "Al16 -2.408 1.377 1.776 +2.51 -0.10"]}, "primitive_cell_Å": ["-4.7596 0.0000 0.0000", "2.3798 -4.1219 0.0000", "-2.3798 1.3740 4.3321"], "supercell_matrix": [[-2, -3, -1], [0, 2, -1], [3, 0, -1]], "nearest_image_Å": 12.7}, "run_times": ["r²SCAN relaxation in VASP, with core levels and a triplet's single point (190 atoms): 1,089 s on 16 vCPUs (AMD EPYC).", "r²SCAN relaxation of the perfect cell in VASP, with core levels and Bader charges (190 atoms): 284 s on 16 vCPUs (AMD EPYC).", "r²SCAN single point in VASP, and its Bader charges in critic2, 2 runs (190 atoms): 199 to 226 s each on 16 vCPUs (AMD EPYC, Intel Xeon).", "r²SCAN single points without a core hole and with each, in VASP, from a semilocal warm-up, 3 runs (190 atoms): 305 to 631 s each on 16 vCPUs (AMD EPYC).", "HSE06 single point without a core hole, in VASP, from a semilocal warm-up, 2 runs (190 atoms): 979 to 1,307 s each on 16 vCPUs (AMD EPYC).", "HSE06 single point with a core hole, in VASP, from a semilocal warm-up, 4 runs (190 atoms): 1,008 to 1,278 s each on 16 vCPUs (AMD EPYC, Intel Xeon).", "PBEsol single points without a core hole and with each, in VASP, from a semilocal warm-up, 3 runs (190 atoms): 177 to 304 s each on 16 vCPUs (AMD EPYC).", "PBEsol single point without a core hole, in VASP, from a semilocal warm-up (190 atoms): 63 s on 16 vCPUs (Intel Xeon)."]}